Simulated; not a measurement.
{"formula": "Ir4Ga8B", "space_group": "I4_1/acd", "property": "optical response and colour of a metal", "method": {"name": "r²SCAN", "program": "dft", "known_error": "In our tests on 21 metals, its reflectance near 633 nm missed the measured one by 4 percentage points in the median, but by 19 to 28 in copper, TiN and AuAl₂, and in an earlier test by 38 in VN."}, "notes": ["The spectrum is that of independent particles, without local fields or spin–orbit coupling. The free electrons' damping isn't calculated, but taken as 0.1 eV. The transitions between bands are smeared by 0.1 eV, and their lifetimes, which would smooth peaks and dips, are left out.", "A reflectance is a flat surface's at normal incidence, and the colour is that of its mirror reflection in daylight. They and ε are means over polarisations. The film is free-standing and has that mean ε, and the sunlight is AM1.5G. The sphere is far smaller than the wavelength, and a value for a range is a mean over photon energy.", "The lowest plasmon is taken as the first energy at which ε₁ rises through zero with an ε₂ under 2, or under 5 if that zero is sharp. The strongest peak of energy loss can lie far higher. Over 8 eV ε₁ often grazes zero, so the plasmon can be many eV wide, and another zero could have counted. Its energy hasn't been tested against measurement."], "structure": {"origin_choice": 2, "cell": {"a": 8.532, "c": 21.094}, "sites": [["Ir", "16d", 0, 0.25, 0.0228], ["Ir", "16f", 0.1763, 0.4263, 0.125], ["Ga", "32g", 0.0614, 0.035, 0.3117], ["Ga", "32g", 0.0638, 0.0346, 0.4406], ["B", "8b", 0, 0.25, 0.125]], "relaxed_in": "r²SCAN", "starting_structure": "a measured one from the Crystallography Open Database"}, "values": {"unscreened_plasma_energy_of_free_electrons_eV": 1.95, "least_unscreened_plasma_energy_over_polarisations_eV": 1.38, "polarisation_of_plasmon_and_onset": "across c", "lowest_plasmon_eV": 18.23, "interband_onset_eV": null, "reflectance_percent": {"450 nm": 47, "550 nm": 48, "633 nm": 47, "650 nm": 47}, "permittivity_at_633_nm": {"ε1": 20, "ε2": 16}, "interband_ε2": {"0.5 eV": 22, "0.75 eV": 17, "1 eV": 11, "1.25 eV": 8.4, "1.5 eV": 6.8, "2 eV": 17, "3 eV": 18, "5 eV": 12}, "colour_CIELAB": {"L*": 75, "a*": -1, "b*": 1, "C*": 1}, "sunlight_absorbed_by_an_opaque_piece_percent": 55, "daylight_through_a_10_nm_film_percent": 22, "width_of_hyperbolic_range_eV": 0.0, "absorption_of_a_small_sphere_in_water_um2_per_um3": {"400 to 700 nm": 7.7, "700 to 1350 nm": 2.9}, "mean_interband_ε2_from_800_to_2500_nm": 12}, "ground_state": {"method": "r²SCAN", "program": "dft", "energy_above_hull_meV_per_atom": 0, "magnetic_order": "none"}, "notes_on_the_results": {"notes": ["The free electrons' plasma energy is 1.95 eV (2.2 across c and 1.4 along c). The plasmon is given for light polarised across c, where the crystal conducts best. That polarisation's ε₁ first rises through zero at 0.53 eV, but with an ε₂ of 21 that is too damped to count as a plasmon. The lowest zero that is sharp, or has little loss, is the plasmon at 18.23 eV.", "Up to 8 eV, the mean ε₂ of the transitions between bands has a local peak of 20 at 2.5 eV. For light polarised across c, the ε₂ of the transitions between bands is already over 1 at 0.3 eV, the lowest energy that is looked at, so no onset is given. A clear window, in which it stays under 1 just above the plasmon, is looked for only where the plasmon lies under 5 eV.", "Between 0.5 and 5 eV, a small sphere of it in water absorbs with its most prominent peak at 0.88 eV, where its cross-section for each volume is 4.0 μm² per μm³ and ε is 6.9 + 15i for the polarisation that absorbs most. By 5 eV that cross-section has risen further, to 35. The sphere's plasmon needs ε₁ near −3.5 and a small ε₂.", "From 0.58 eV to 0.67 eV, ε₁ is negative for one polarisation and positive for another, and that is the widest of several such stretches. But to count as hyperbolic it has to be larger in size than ε₂ in both, and no such range is 0.05 eV wide. Within that stretch it comes nearest at 0.64 eV, where ε is 8.8 + 18i across c and −1.1 + 20i along c.", "The remaining notes are on the crystal's structure and ground state.", "The ground state's Fermi level lies about 0.7 eV below a gap of about 0.5 eV, with 4 holes between them for every 52 atoms."]}, "run_times": {"this_property": ["r²SCAN single point with independent-particle optics (52 atoms, 75 k-points, 665 bands, k·p interpolation between the k-points): 2.4 min on 16 vCPUs (AMD EPYC)."]}}